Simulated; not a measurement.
{"formula": "BaW(PO4)2", "space_group": "C2/m", "property": "effective masses", "method": {"name": "r²SCAN+U without spin–orbit coupling or phonons, as the bare bands' conductivity masses, averaged over each edge's carriers at 300 K", "program": "The DFT code and BoltzTraP2 26.3.1"}, "notes": ["A carrier's mass is the harmonic mean over directions.", "The distance to the next band is the least at one k-point, among the states within 0.1 eV of the edge.", "The masses are averaged over magnetic domains.", "Spin–orbit coupling on its heavy atoms can change the masses markedly.", "The moments are held in their order, which a real crystal may have lost at 300 K. Another order, even of nearly the same energy, can halve or double a heavy mass.", "Values are capped at 50 mₑ. A heavier mass is only rough, and the interpolation's noise can make it far too light.", "These masses can depend strongly on the U, and with the same U two codes differed by a quarter in one of our tests. Real carriers in such a crystal may hop as small polarons, which are left out.", "The remaining notes are on the crystal's structure and ground state.", "The gap in r²SCAN+U may be too narrow, but a U on Mo or W can also open a gap in a crystal that is really a metal.", "The magnetic orders were compared without spin–orbit coupling, which is strong on W, and can change which is lowest.", "r²SCAN+U can choose the wrong magnetic order, or give one to a crystal that really has none."], "caution": "Some of these results are doubtful; see the notes after them.", "structure": {"cell": {"a": 8.202, "b": 5.313, "c": 7.868, "beta": 94.94}, "sites": [["Ba", "2a", 0, 0, 0], ["W", "2c", 0, 0, 0.5], ["P", "4i", 0.372, 0, 0.711], ["O", "4i", 0.2382, 0, 0.5607], ["O", "4i", 0.3125, 0, 0.8874], ["O", "8j", 0.0224, 0.2619, 0.3098]], "relaxed_in": "r²SCAN+U (U = 3 eV on W)", "starting_structure": "a calculated one from the Open Quantum Materials Database"}, "values": {"electron_mass_mₑ": 14, "electron_masses_by_direction_mₑ": {"along a": 6.6, "along b": 16, "normal to the ab plane": "over 50"}, "electron_density_of_states_mass_mₑ": 13, "effective_density_of_conduction_states_at_300_K_per_cm3": 1.1e+21, "distance_to_the_next_conduction_band_of_its_spin_eV": 0.98, "hole_mass_mₑ": 8.8, "hole_masses_by_direction_mₑ": {"at 4° from the normal to the bc plane": 5.5, "along b": 8.2, "at 4° from c": 27}, "hole_density_of_states_mass_mₑ": 6.6, "effective_density_of_valence_states_at_300_K_per_cm3": 4.3e+20, "distance_to_the_next_valence_band_of_its_spin_eV": 0.41}, "ground_state": {"method": "r²SCAN+U", "program": "dft", "energy_above_hull_meV_per_atom": 0, "magnetic_order": "antiferromagnetic"}, "notes_on_the_results": {"notes": ["Electrons: 6.61 mₑ along a, 15.6 along b and 510 normal to the ab plane, with a harmonic mean of 13.8. Their density-of-states mass, with all bands and valleys, is 12.5 mₑ. At the edge's own wavevector, the next band of its spin lies 1.01 eV higher. Among the states within 0.1 eV of the edge, that vertical distance falls to about 0.98 eV.", "The magnetic cell is twice as large as the crystal's primitive cell. That folds the bands, so the next band can be the same one, brought from another wavevector.", "The remaining notes are on the crystal's structure and ground state.", "The lowest calculated mixture of competing phases rests on the fitted energy of W, with which that metal's compounds are usually off by 0.1 eV for each of its atoms, and seldom by over 0.3. Alloys and other metal-rich compounds of W are left out in r²SCAN+U, and one of them might lower the mixture."], "on_the_method": {"known_error": "We have no test on magnets or on bands as narrow as its electrons' and holes', whose masses depend strongly on the functional and the U, and whose real carriers often hop as small polarons."}}, "run_times": {"this_property": ["r²SCAN+U single point with band energies, 4 runs (24 atoms, 120 k-points, spin-polarised): from 83 s (bands at 101 k-points) to 2.9 min (bands at 320 k-points) on 16 vCPUs (Intel Xeon), summing to 8.8 min.", "BoltzTraP2, band interpolation and Boltzmann transport (24 atoms, 4 bands, 262 irreducible k-points): 5 s on 4 vCPUs (Intel Xeon).", "Together these used 2.4 vCPU-hours."]}}